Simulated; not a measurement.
{"material": "amorphous Si₇₉Mg₂₁ oxynitride with 16% N", "nominal_atomic_percent": {"Mg": 7.9, "N": 9.98, "O": 52.39, "Si": 29.73}, "how_its_cells_were_made": "The learned potential PET-MAD-S 1.6 cooled 6 melts of about 100 atoms (starting temperature 4000 to 4500 K) at 89 to 98 K/ps, with its pressure corrected to DFT's, to 45% of their starting temperature, and then to 300 K in a few ps. VASP, in r²SCAN+rVV10 without spin, then relaxed each glass's atoms and volume at 0 K. Springs kept the hot anions from pairing. So fast a quench leaves more disorder than a real glass has, and the composition may really crystallise or unmix.", "cell": "Number 3 of 6. One cell's values scatter about the glass's.", "atoms_in_the_cell": {"Mg": 8, "N": 10, "O": 53, "Si": 30}, "structure": {"method": "A learned potential's quench, last relaxed in r²SCAN+rVV10 by our DFT code.", "cubic_cell_side_angstrom": 10.936, "positions_angstrom": {"Mg": [[10.15, 6.38, 9.81], [3.84, 7.73, 6.61], [4.51, 10.1, 1.92], [1.06, 8.46, 9.55], [10.46, 6.27, 2.32], [2.88, 9.67, 4.14], [6.38, 2.65, 8.86], [4.22, 8.52, 9.94]], "N": [[6.76, 5.85, 4.69], [6.0, 6.44, 0.43], [6.95, 4.21, 9.96], [3.95, 6.84, 4.82], [6.25, 8.71, 9.48], [6.06, 7.91, 6.05], [9.71, 0.2, 3.84], [9.44, 4.89, 8.58], [8.59, 7.62, 6.25], [1.97, 4.66, 4.54]], "O": [[10.23, 8.4, 10.18], [9.43, 3.36, 6.35], [9.98, 2.55, 0.41], [0.7, 4.19, 7.01], [0.99, 10.37, 3.52], [10.5, 2.38, 8.61], [4.89, 4.0, 0.82], [0.97, 0.84, 10.24], [2.7, 3.09, 2.34], [1.04, 3.54, 10.6], [0.77, 0.36, 5.93], [7.02, 5.65, 7.54], [9.97, 9.76, 1.51], [6.16, 0.61, 9.27], [0.35, 4.1, 2.35], [2.94, 9.09, 2.39], [0.03, 8.8, 6.46], [4.38, 4.83, 3.18], [7.68, 9.76, 4.93], [7.11, 4.61, 2.01], [8.16, 1.26, 5.7], [10.15, 5.39, 0.56], [2.32, 1.88, 8.31], [1.4, 10.16, 8.24], [6.82, 3.19, 6.72], [8.0, 8.31, 0.71], [4.27, 2.33, 9.96], [7.52, 10.02, 7.53], [7.8, 3.46, 4.25], [3.47, 6.74, 1.52], [4.42, 10.82, 3.73], [3.03, 4.55, 8.82], [8.06, 6.69, 9.71], [9.1, 5.68, 3.44], [0.87, 2.16, 4.04], [3.54, 10.81, 9.55], [5.11, 2.36, 2.86], [2.41, 8.55, 10.84], [4.67, 2.79, 7.69], [5.03, 8.71, 0.79], [6.93, 0.73, 3.44], [3.58, 7.26, 8.54], [2.27, 6.11, 6.8], [1.1, 6.53, 9.13], [10.93, 6.34, 5.49], [0.89, 7.5, 1.91], [8.45, 10.35, 10.09], [2.62, 9.33, 6.06], [5.71, 7.66, 2.98], [5.22, 1.71, 5.35], [5.01, 0.57, 0.8], [10.14, 8.38, 3.97], [4.4, 4.27, 5.68]], "Si": [[2.07, 0.47, 9.1], [9.2, 9.24, 0.14], [3.64, 5.23, 4.56], [8.08, 2.86, 5.7], [1.21, 9.88, 6.6], [1.49, 3.5, 3.34], [4.27, 3.55, 2.22], [7.85, 5.25, 8.94], [2.33, 7.96, 1.43], [3.44, 3.01, 8.73], [0.31, 0.7, 4.39], [4.77, 0.79, 10.23], [1.15, 5.3, 5.93], [5.25, 3.06, 6.2], [6.34, 4.75, 0.53], [5.4, 1.14, 3.83], [7.71, 4.95, 3.5], [5.57, 7.1, 4.49], [0.12, 2.24, 10.12], [8.12, 0.28, 4.43], [10.41, 9.73, 3.06], [6.97, 7.61, 10.56], [7.11, 10.08, 9.13], [2.47, 6.06, 8.45], [7.44, 8.95, 6.29], [5.01, 7.29, 1.53], [10.22, 3.75, 7.71], [10.11, 7.75, 5.51], [10.8, 3.97, 0.78], [7.24, 6.52, 6.2]]}}, "density": {"method": "The volume that VASP's r²SCAN+rVV10 gave after the learned potential's quench.", "known_error": "It was 4% from the measured density (root mean square) in 45 oxide glasses and dense films.", "g_per_cm3": 2.57}, "thermal_conductivity": {"method": "Calculated by the harmonic theory of Allen and Feldman, in r²SCAN+rVV10 without spin, by our plane-wave PAW DFT code. That relaxed the cell's atoms again at its volume, to 0.003 eV/Å, and found its force constants by perturbation theory, at 500 eV and Γ. They were interpolated to 4×4×4 wavevectors, with the long-ranged forces of the Born charges. A mode's diffusivity sums its couplings to the others by the heat flux, and we gave that sum's delta function a Gaussian's standard deviation of 1.5 meV, which is four spacings of the lower half of the modes. The modes have Bose–Einstein statistics, and the structure is frozen at every temperature. Anharmonicity, the long free paths of sound waves, any electrons' heat and a film's interfaces are left out.", "known_error": "It usually reads low, and it failed its check on films. For about 55 bulk oxide glasses at room temperature, it gave a median 0.8 of the measured value, and 0.65 to 1.1 for eight in ten. About a quarter of those were measured as diffusivities, which we multiplied by our own heat capacities. For 19 oxide and nitride films the median was 0.8 too, but that range was 0.5 to 1.6, and it predicted the changes between one laboratory's films no better than assuming none. In–Zn and In–Ga–Zn oxides read 0.45 to 0.75, and no oxide of Hf or Zr could be checked. Other temperatures are nearly unchecked, and the cold values can be much lower still, as Si₃N₄'s was at 100 K.", "at_300_k_w_per_m_k": 1.04, "along_x_y_and_z_at_300_k_w_per_m_k": [0.98, 1.04, 1.11], "by_temperature_w_per_m_k": {"100 K": 0.481, "150 K": 0.696, "200 K": 0.849, "250 K": 0.96, "300 K": 1.04, "400 K": 1.15, "500 K": 1.22, "600 K": 1.27}}, "dielectric_response": {"method": "Perturbation theory in r²SCAN+rVV10 by our DFT code, on a shifted 2×2×2 mesh, with the ions' part from the harmonic modes at Γ. One soft mode can dominate that part in a cell.", "known_error": "These weren't themselves checked against measurements. In 356 oxide cells both constants were a median 2% above those of a method in VASP, whose static constant erred by about 25% against measured oxides. That one was 1.6 to 1.8 times too high for five of nine films with much La or Zr, and only 0.4 to 0.6 of the four highest measured constants, those of Nb₂O₅, SrTa₂O₆, LaLuO₃ and a bismuth borate.", "electronic_dielectric_constant": 2.56, "static_dielectric_constant": 5.58, "mean_born_charges_e": {"Mg": 2.01, "N": -2.02, "O": -1.71, "Si": 3.16}}, "run_times": ["r²SCAN+rVV10 relaxation, perturbation theory with a field and Allen–Feldman sums in our DFT code (101 atoms): 388 s on 16 vCPUs (AMD EPYC)."]}